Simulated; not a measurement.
{"formula": "Ca8RhAu2", "space_group": "C2/m", "property": "electric field gradients and quadrupole couplings", "method": {"name": "r²SCAN", "program": "dft", "known_error": "These runs use's own PAW data, which differ from the ground state's."}, "notes": ["The gradients are for atoms at rest. Vzz is the tensor's principal value of largest size. A coupling is the size of eQVzz/h, for the isotope's tabulated quadrupole moment Q (Stone, IAEA, INDC(NDS)-0833, 2021). A site's number counts its element's sites in the structure's order.", "Spin–orbit coupling is left out, which can move the gradients at and beside Au. In our tests it moved some heavy elements' by next to nothing, and Bi's in Bi₂Se₃ by over half."], "caution": "Some of these results are doubtful; see the notes after them.", "structure": {"cell": {"a": 22.169, "b": 4.215, "c": 7.722, "beta": 92.93}, "sites": [["Ca", "4i", 0.104, 0, 0.5239], ["Ca", "4i", 0.1245, 0, 0.0296], ["Ca", "4i", 0.2637, 0, 0.3008], ["Ca", "4i", 0.4931, 0, 0.7705], ["Rh", "2a", 0, 0, 0], ["Au", "4i", 0.336, 0, 0.6793]], "relaxed_in": "r²SCAN", "starting_structure": "a calculated one from the Alexandria database"}, "values": {"sites": {"Ca1": {"Vzz_1e21_V_per_m2": 2.08, "asymmetry": 0.31, "isotope": "43Ca", "quadrupole_coupling_size_MHz": 2.06, "highest_NQR_line_MHz": 0.436}, "Ca2": {"Vzz_1e21_V_per_m2": -0.92, "asymmetry": 0.13, "isotope": "43Ca", "quadrupole_coupling_size_MHz": 0.905, "highest_NQR_line_MHz": 0.194}, "Ca3": {"Vzz_1e21_V_per_m2": 1.11, "asymmetry": 0.02, "isotope": "43Ca", "quadrupole_coupling_size_MHz": 1.1, "highest_NQR_line_MHz": 0.235}, "Ca4": {"Vzz_1e21_V_per_m2": -1.65, "asymmetry": 0.82, "isotope": "43Ca", "quadrupole_coupling_size_MHz": 1.63, "highest_NQR_line_MHz": 0.323}, "Rh": {"Vzz_1e21_V_per_m2": -4.19, "asymmetry": 0.45}, "Au": {"Vzz_1e21_V_per_m2": 7.43, "asymmetry": 0.77, "Vzz_axis": "along b", "isotope": "197Au", "quadrupole_coupling_size_MHz": 98.2, "highest_NQR_line_MHz": 53.7}}}, "ground_state": {"method": "r²SCAN", "program": "dft", "energy_above_hull_meV_per_atom": 59, "magnetic_order": "none"}, "notes_on_the_results": {"notes": ["By Löwdin's projections in the DFT code, Au's d orbitals hold 9.69 electrons, and dxy + dx²−y² − (dxz + dyz)/2 − dz² is +0.01, with z along the axis of Vzz. These counts move charge from anions to cations, so they compare only between sites with like neighbours, and to about 0.03 electron. A positive imbalance makes Vzz more positive, but uneven p orbitals, which aren't counted, often outweigh it.", "The gradient at Au is less sure than the known error says. Those of linear gold(I) were 11 to 38% too small, and those of square-planar gold(III) up to 1.9 mm/s off, most of all where the measured one is near zero.", "At Ca1, Ca2, Ca3, Ca4 and Rh, a coarser mesh of k-points may change the gradient by up to a quarter, or by 0.04 × 10²¹ V/m² where it is small.", "Where the asymmetry is near 1, Vzz's sign and axis say little."]}, "run_times": {"this_property": ["r²SCAN single point with electric field gradients (11 atoms, 540 k-points): 2.6 min on 4 vCPUs (Intel Xeon).", "r²SCAN single point with electric field gradients on a coarser k-mesh as a check (11 atoms, 288 k-points): 97 s on 4 vCPUs (Intel Xeon).", "r²SCAN single point (11 atoms, 288 k-points): 32 s on 16 vCPUs (Intel Xeon).", "Together these used 26 vCPU-minutes."]}}